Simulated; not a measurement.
{"formula": "Ca2Pd3Sb2", "space_group": "C2/m", "property": "optical response and colour of a metal", "method": {"name": "r²SCAN", "program": "dft", "known_error": "In our tests on 21 metals, its reflectance near 633 nm missed the measured one by 4 percentage points in the median, but by 19 to 28 in copper, TiN and AuAl₂, and in an earlier test by 38 in VN."}, "notes": ["The spectrum is that of independent particles, without local fields or spin–orbit coupling. The free electrons' damping isn't calculated, but taken as 0.1 eV. The transitions between bands are smeared by 0.1 eV, and their lifetimes, which would smooth peaks and dips, are left out.", "A reflectance is a flat surface's at normal incidence, and the colour is that of its mirror reflection in daylight. They and ε are means over polarisations. The film is free-standing and has that mean ε, and the sunlight is AM1.5G. The sphere is far smaller than the wavelength, and a value for a range is a mean over photon energy.", "The lowest plasmon is taken as the first energy at which ε₁ rises through zero with an ε₂ under 2, or under 5 if that zero is sharp. The strongest peak of energy loss can lie far higher. Over 8 eV ε₁ often grazes zero, so the plasmon can be many eV wide, and another zero could have counted. Its energy hasn't been tested against measurement."], "values": {"unscreened_plasma_energy_of_free_electrons_eV": 3.74, "least_unscreened_plasma_energy_over_polarisations_eV": 2.34, "polarisation_of_plasmon_and_onset": "in the direction in which the crystal conducts best", "lowest_plasmon_eV": 13.22, "interband_onset_eV": null, "reflectance_percent": {"450 nm": 42, "550 nm": 42, "633 nm": 48, "650 nm": 49}, "permittivity_at_633_nm": {"ε1": -0.45, "ε2": 13}, "interband_ε2": {"0.5 eV": 26, "0.75 eV": 33, "1 eV": 28, "1.25 eV": 17, "1.5 eV": 13, "2 eV": 12, "3 eV": 8.4, "5 eV": 6.0}, "plasmonic_quality_−ε1/ε2_at_633_nm": 0.03, "colour_CIELAB": {"L*": 72, "a*": 3, "b*": 3, "C*": 4}, "sunlight_absorbed_by_an_opaque_piece_percent": 49, "daylight_through_a_10_nm_film_percent": 37, "width_of_hyperbolic_range_eV": 0.0, "absorption_of_a_small_sphere_in_water_um2_per_um3": {"400 to 700 nm": 21, "700 to 1350 nm": 7.4}, "mean_interband_ε2_from_800_to_2500_nm": 24}, "structure": {"cell": {"a": 10.883, "b": 4.356, "c": 6.961, "beta": 112.6}, "sites": [["Ca", "4i", 0.3659, 0, 0.247], ["Pd", "2a", 0, 0, 0], ["Pd", "4i", 0.1153, 0, 0.4351], ["Sb", "4i", 0.351, 0, 0.7697]], "relaxed_in": "r²SCAN", "starting_structure": "a calculated one from the Alexandria database"}, "ground_state": {"method": "r²SCAN", "program": "dft", "energy_above_hull_meV_per_atom": 91, "magnetic_order": "none"}, "notes_on_the_results": {"notes": ["The free electrons' plasma energy is 3.74 eV (4.8 along b, 3.7 at 54° from c and 2.3 at 31° from a). The plasmon is given for light polarised in the direction in which the crystal conducts best. That polarisation's ε₁ first rises through zero at 1.62 eV, but with an ε₂ of 12 that is too damped to count as a plasmon. The lowest zero that is sharp, or has little loss, is the plasmon at 13.22 eV.", "Up to 8 eV, the mean ε₂ of the transitions between bands has a local peak of 34 at 0.8 eV. For light polarised in the direction in which the crystal conducts best, the ε₂ of the transitions between bands is already over 1 at 0.3 eV, the lowest energy that is looked at, so no onset is given. A clear window, in which it stays under 1 just above the plasmon, is looked for only where the plasmon lies under 5 eV.", "At 633 nm, by axis, ε is −4.9 + 13i at 50° from a, −0.13 + 13i along b and 3.7 + 13i at 27° from c. Depending on the polarisation, the reflectance runs from 44 to 55%, a contrast of 11 points.", "The absorption of a small sphere of it in water has no strong, clear peak between 0.5 and 5 eV, but rises to 71 μm² per μm³ by 5 eV. The sphere's plasmon needs ε₁ near −3.5 and a small ε₂.", "From 0.50 eV to 7.52 eV, ε₁ is negative for one polarisation and positive for another, and that is the widest of several such stretches. But to count as hyperbolic it has to be larger in size than ε₂ in both, and no such range is 0.05 eV wide. Within that stretch it comes nearest at 0.76 eV, where ε is −21 + 24i along b and 12 + 16i at 32° from c."]}, "run_times": {"this_property": ["r²SCAN single point with independent-particle optics (7 atoms, 480 k-points, 240-point k-mesh for the optics, 122 bands, k·p interpolation between the k-points): 3.0 min on 4 vCPUs (Intel Xeon)."]}}